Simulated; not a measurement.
{"formula": "Cs3Cd2MnF9", "space_group": "P-3m1", "property": "band gap", "method": {"name": "HSE06, without phonons or spin–orbit coupling", "program": "dft", "known_error": "We have no test on such magnets, and in our tests on 44 magnetic insulators of 3d metals HSE06 missed the measured gap by 0.7 eV on average."}, "notes": ["Whether the gap is direct is judged in the zone of the magnetic cell, which is twice as large as the crystal's primitive cell and folds its bands.", "Excitations within a partly filled d shell can absorb light far below this gap.", "The remaining notes are on the crystal's structure and ground state.", "r²SCAN+U can choose the wrong magnetic order, or give one to a crystal that really has none."], "values": {"band_gap_eV": 3.97, "gap_type": "indirect", "least_direct_gap_eV": 4.05, "sizes_of_the_largest_moments_within_atomic_spheres_μB": {"Mn": 4.3}}, "structure": {"cell": {"a": 6.256, "c": 7.666}, "sites": [["Cs", "1a", 0, 0, 0], ["Cs", "2d", "1/3", "2/3", 0.3322], ["Cd", "2d", "1/3", "2/3", 0.8266], ["Mn", "1b", 0, 0, 0.5], ["F", "3e", 0.5, 0, 0], ["F", "6i", 0.1619, 0.8381, 0.6604]], "relaxed_in": "r²SCAN+U (U = 1.7 eV on Mn)", "starting_structure": "a calculated one from the Alexandria database"}, "ground_state": {"method": "r²SCAN+U", "program": "dft", "energy_above_hull_meV_per_atom": 0, "band_gap_eV": 2.92, "magnetic_order": "antiferromagnetic"}, "run_times": {"this_property": ["HSE06 single point with band energies (30 atoms, 24 k-points, bands at 4 k-points, spin-polarised): 57 s on 32 vCPUs (AMD EPYC)."]}}